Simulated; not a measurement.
{"formula": "Er2CdS4", "space_group": "Fd-3m", "property": "relaxed structure and ground state", "method": {"name": "r²SCAN+D3", "program": "our DFT code", "in_general": "The crystal is relaxed with density functional theory in our DFT code, a plane-wave PAW code, using r²SCAN+D3, with spin. That is r²SCAN, a meta-GGA functional, with the D3(BJ) correction for dispersion forces. DFT starts from a learned potential's guess (PET-MAD or PET-OMat) where that lies near the starting structure, and from the starting structure too where the guess goes far. A few collinear magnetic orders are tried wherever a moment survives, and the relaxation keeps the starting symmetry unless such an order lowers it. All this is at 0 K, for perfectly ordered crystals, without zero-point energy, spin–orbit coupling or a Hubbard U. D3 adds an attraction between pairs of atoms, whose strength goes by their elements and their numbers of neighbours. It is used with Becke–Johnson damping and without its three-body term. D4 has one, but its pair terms differ too, since they depend on charges and have other fitted numbers. In the binding between layers, chains or molecules, that difference outweighed the triples in about half of 38 crystals that we compared. For some elements the pairs' strength can change abruptly with the number of neighbours, which put steps of up to 75 meV per atom in the energies of their measured crystals as we scaled the cells. Such steps turned up with Cr, Mn, Fe, Co, Ni, Ge, Mo, Tc, Ru, Pd, In, Sn, W, Re, Tl and Pb, though seldom with some of them.", "caveats": ["Holding 4f in the core leaves false steps in formation energy. Beyond La's own error against measurement, our sesquioxides in plain r²SCAN are bound too weakly by 0.4 eV for each Pr, 0.25 for Nd and 0.1 for Sm, and too strongly by up to 0.1 for Tb to Er and 0.2 for Tm.", "The steps are smaller in alloys. The energy above competing phases mostly cancels these steps. A frozen 4f shell overstates the lanthanides' contraction. In our r²SCAN tests against measured cells, insulators' volumes were typically 2% too large with Pr or Nd and 1 to 2% too small with Dy to Tm, against 0.5% too large with Y, La or Lu.", "Our PAW files hold the 4f electrons of Er in the core, as those of a trivalent ion, so its 4f moments and levels are left out unless a method treats that shell by name."]}, "notes": ["Er is calculated as trivalent, with its 4f electrons held in the core, so their moment and levels are left out. Its PAW file is pslibrary's, regenerated by Quantum ESPRESSO 7.5's atomic code with an added f projector that was set by agreement with VASP.", "Holding 4f in the core leaves false steps in formation energy. Beyond La's own error against measurement, our sesquioxides in plain r²SCAN are bound too weakly by 0.4 eV for each Pr, 0.25 for Nd and 0.1 for Sm, and too strongly by up to 0.1 for Tb to Er and 0.2 for Tm. Gd's and Lu's, with 4f in the valence, are 0.15 and 0.2 too weak on that scale. The steps are smaller in alloys. The energy above competing phases mostly cancels these steps. A frozen 4f shell overstates the lanthanides' contraction. In our r²SCAN tests against measured cells, insulators' volumes were typically 2% too large with Pr or Nd and 1 to 2% too small with Dy to Tm, against 0.5% too large with Y, La or Lu."], "values": {"volume_Å3_per_atom": 24.45, "density_g_per_cm3": 5.58, "formation_energy_eV_per_atom": -1.97, "band_gap_eV": 1.56, "least_direct_gap_eV": 1.56, "magnetic_order_without_4f_moments": "none"}, "structure": {"origin_choice": 2, "cell": {"a": 11.105}, "sites": [["Er", "16c", 0, 0, 0], ["Cd", "8b", 0.375, 0.375, 0.375], ["S", "32e", 0.2427, 0.2427, 0.2427]], "relaxed_in": "r²SCAN+D3", "starting_structure": "a measured one from the Crystallography Open Database", "before_relaxation": {"space_group": "Fd-3m", "origin_choice": 2, "cell": {"a": 11.1}, "sites": [["Er", "16c", 0, 0, 0], ["Cd", "8b", 0.375, 0.375, 0.375], ["S", "32e", 0.2409, 0.2409, 0.2409]]}}, "measured": ["Measured at an unlisted temperature: a = 11.100 Å (Tomas et al., Materials Research Bulletin 13, 857, 1978; COD 1525393). The relaxed volume is 0.1% larger. In the measured cell, the relaxed fractional coordinates put every atom within 0.04 Å of its measured place."], "notes_on_the_results": {"notes": ["Relaxed Er₂CdS₄: space group Fd-3m, 14 atoms in the primitive cell, 24.45 Å³ per atom, 5.58 g/cm³", "Neighbours: Er has 6 S at 2.70 Å [ErS₆ octahedron, angles 86 to 94°]. Cd has 4 S at 2.54 Å [CdS₄ tetrahedron]. S has 1 Cd at 2.54 Å and 3 Er at 2.70 Å. The shortest Er–Er distance is 3.93 Å.", "Formation energy: −1.970 eV per atom, from hcp Er (space group P6_3/mmc, with weak ferromagnetic 5d moments in r²SCAN+D3), hcp Cd (space group P6_3/mmc) and orthorhombic S₈ (space group Fddd).", "Magnetism: no moments survive from a start with parallel spins. Er's 4f moment is left out, since its 4f electrons are held in the core.", "Band gap (r²SCAN+D3): 1.56 eV, direct, at Γ."]}, "run_times": {"this_calculation": ["Our DFT code, r²SCAN+D3 single point, 2 runs (14 atoms): 23 s (5×5×5 k-mesh) and 25 s (3×3×3 k-mesh, spin-polarised) on 4 vCPUs (Intel Xeon).", "Our DFT code, r²SCAN+D3 relaxation (14 atoms, 3×3×3 k-mesh, 4 steps): 23 s on 4 vCPUs (Intel Xeon).", "Our DFT code, r²SCAN+D3 single point with band energies, 2 runs (14 atoms, 3×3×3 k-mesh): 16 s (bands at 20 k-points) and 17 s (bands at 2 k-points) on 4 vCPUs (Intel Xeon).", "s-dftd3, D3 dispersion energies at several volumes (14 atoms): 2 s on 4 vCPUs (AMD EPYC).", "Together these used 7.1 vCPU-minutes."]}}